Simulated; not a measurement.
{"material": "amorphous Si₀.₈Al₀.₂O₁.₃₈N₀.₃₅ on 4H-SiC", "family": "amorphous insulators on GaN and silicon carbide", "design": {"channel": "4H-SiC", "host": "Si", "guest": "Al", "share": 0.2, "nitrogen": 0.2}, "what": "one cell of amorphous Si₀.₈Al₀.₂O₁.₃₈N₀.₃₅", "formula": "Al9N15O61Si35", "method": "Quenched from the melt with the learned potential PET-MAD, which also gave the vibrations, and relaxed with its cell in r²SCAN (our DFT code). The gap with vibrations is from one snapshot, so its difference from the gap at rest is noisy. A gap is at Γ. It passes over one filled level for every 20 anions, and up to as many empty ones that are spread over fewer than ten atoms. The optical permittivity is from r²SCAN in VASP.", "check_against_measurements": {"summary": "Barriers for holes were compared with 18 photoemission values from three groups, mostly of simple oxides on GaN. A change of insulator within one group's values was 0.63 eV off, against 1.03 eV for predicting no change, but among the metal oxides alone it was hardly better than predicting no change. Barriers for electrons failed the same check (1.6 eV off, no better than no change), and oxynitrides, the interface's own dipole and the other properties are unchecked.", "properties": {"barrier for holes": {"bar": "missed, with an error in a change of 0.63 eV, where 0.5 was allowed and predicting no change gives 1.03", "least_change_taken_as_resolved": "0.65 eV"}}, "failed": {"barrier for electrons": "an error in a change of 1.63 eV, against a bar of 0.50 and 1.60 for predicting no change"}}, "known_limit": "Against 12 measured cases on GaN and SiC, ten of this method's conduction edges were within about 0.8 eV, as often high as low. MgO's was about 3 eV too low, and that of an oxide of Al and Ti 1.5 eV too high. So a change in the barrier for electrons between insulators was no better than predicting none.", "caveats": ["By our own rule, a cell is partly crystallised if its cations' strongest Bragg peak is over half a perfect crystal's. Glassy ones have 0.15 to 0.4 of it, and some lie between.", "The hybrid's gaps of these glasses can miss those of real films by about 2 eV either way. Silica's is 9.9 eV against a measured 8.9 (Afanas'ev and Stesmans, 2000), and MgO's barriers on GaN are 2.3 eV for holes and 0.1 for electrons, against a measured 1.2 and 2.8 (Supardan and colleagues, 2019)."], "quench_ps": 13.8, "partly_crystallised": false, "density_g_cm3": 2.29, "optical_permittivity_zz": 2.382, "gap_ev": {"r2scan": 4.24, "hse06": 5.183, "dielectric_dependent_pbe0": 7.479, "dielectric_dependent_pbe0_with_vibrations": 8.026}, "cations": {"Al": {"anions_around": 3.889, "median_bond_angstrom": 1.798}, "Si": {"anions_around": 3.971, "median_bond_angstrom": 1.638}}, "largest_force_left_ev_angstrom": 0.048, "structure_from_learned_potential": {"lattice_angstrom": [[12.07, 0.0, 0.0], [0.0, 12.07, 0.0], [0.0, 0.0, 12.07]], "sites_fractional": [["O", 0.4149, 0.7714, 0.3074], ["O", 0.3939, 0.0804, 0.8433], ["O", 0.7691, 0.5401, 0.7416], ["N", 0.2457, 0.9449, 0.7271], ["O", 0.3843, 0.7424, 0.0857], ["Si", 0.7123, 0.6559, 0.7111], ["Al", 0.9869, 0.2273, 0.6017], ["O", 0.8599, 0.3276, 0.2991], ["O", 0.6241, 0.0724, 0.4448], ["O", 0.2956, 0.161, 0.6503], ["O", 0.1729, 0.1073, 0.8092], ["O", 0.5617, 0.2021, 0.2736], ["Si", 0.4615, 0.6698, 0.6214], ["O", 0.905, 0.2824, 0.0986], ["Al", 0.7933, 0.3156, 0.0159], ["O", 0.2191, 0.7251, 0.7311], ["Al", 0.2698, 0.5997, 0.782], ["O", 0.5019, 0.3962, 0.1804], ["O", 0.8919, 0.2741, 0.507], ["Si", 0.5218, 0.0546, 0.8094], ["Al", 0.1232, 0.1822, 0.3848], ["Si", 0.948, 0.0633, 0.2857], ["Si", 0.6436, 0.9238, 0.1138], ["Si", 0.5883, 0.1624, 0.0398], ["Si", 0.4148, 0.8281, 0.1848], ["N", 0.4197, 0.8062, 0.6548], ["O", 0.8187, 0.0588, 0.9291], ["N", 0.0268, 0.1806, 0.2711], ["Si", 0.9631, 0.2971, 0.2145], ["O", 0.4992, 0.0366, 0.6726], ["O", 0.4657, 0.1999, 0.0835], ["O", 0.621, 0.871, 0.5831], ["O", 0.5018, 0.5677, 0.0515], ["Si", 0.883, 0.8748, 0.1312], ["O", 0.3638, 0.5779, 0.6608], ["Si", 0.8176, 0.2555, 0.4009], ["O", 0.524, 0.5908, 0.2738], ["N", 0.9404, 0.1523, 0.7213], ["N", 0.037, 0.9815, 0.8785], ["O", 0.5776, 0.6474, 0.6842], ["Si", 0.6981, 0.7908, 0.5013], ["Si", 0.5213, 0.9027, 0.662], ["Si", 0.0808, 0.4302, 0.7064], ["Si", 0.0081, 0.5269, 0.2486], ["O", 0.3345, 0.935, 0.1712], ["Si", 0.471, 0.2688, 0.1996], ["O", 0.5073, 0.7303, 0.9057], ["O", 0.3347, 0.6081, 0.9091], ["O", 0.9157, 0.6354, 0.8821], ["O", 0.7239, 0.0995, 0.7305], ["Si", 0.2941, 0.075, 0.7533], ["O", 0.8567, 0.9358, 0.7636], ["Si", 0.0858, 0.759, 0.2089], ["Si", 0.2764, 0.8234, 0.6644], ["Si", 0.7389, 0.1483, 0.8589], ["O", 0.3594, 0.2753, 0.274], ["N", 0.1441, 0.831, 0.111], ["O", 0.7571, 0.7087, 0.592], ["O", 0.3557, 0.4267, 0.4455], ["N", 0.1108, 0.3092, 0.6449], ["Si", 0.5835, 0.1935, 0.4056], ["Al", 0.8655, 0.503, 0.8439], ["O", 0.0493, 0.4015, 0.2217], ["Si", 0.4265, 0.6593, 0.9885], ["O", 0.6217, 0.7321, 0.4085], ["O", 0.6839, 0.5057, 0.1543], ["O", 0.8907, 0.5441, 0.1864], ["N", 0.2406, 0.2438, 0.4486], ["O", 0.6898, 0.2741, 0.4305], ["O", 0.9969, 0.9819, 0.3805], ["Si", 0.5022, 0.6851, 0.367], ["O", 0.9729, 0.4043, 0.7939], ["N", 0.4424, 0.6436, 0.4855], ["O", 0.7742, 0.8753, 0.4344], ["Si", 0.3603, 0.2997, 0.4077], ["Si", 0.1084, 0.0937, 0.942], ["O", 0.0408, 0.2072, 0.9368], ["O", 0.7743, 0.6707, 0.0436], ["Al", 0.7551, 0.0158, 0.4461], ["O", 0.6316, 0.0554, 0.1088], ["O", 0.9505, 0.7851, 0.2048], ["N", 0.0839, 0.1323, 0.5243], ["O", 0.4708, 0.2408, 0.4622], ["O", 0.1441, 0.7842, 0.3333], ["Si", 0.8311, 0.7255, 0.9318], ["Al", 0.9462, 0.2515, 0.8369], ["O", 0.0916, 0.622, 0.2072], ["Si", 0.1069, 0.9796, 0.7567], ["Al", 0.3306, 0.5475, 0.5099], ["Si", 0.1935, 0.2156, 0.5786], ["Si", 0.0497, 0.5786, 0.498], ["O", 0.5414, 0.869, 0.1759], ["O", 0.9269, 0.0001, 0.1695], ["N", 0.6004, 0.1278, 0.8984], ["Si", 0.2163, 0.943, 0.1037], ["Si", 0.1544, 0.746, 0.4584], ["O", 0.0318, 0.7126, 0.5075], ["N", 0.1932, 0.06, 0.0418], ["Si", 0.8466, 0.0536, 0.6943], ["N", 0.7238, 0.7417, 0.8302], ["N", 0.8009, 0.2708, 0.874], ["O", 0.1773, 0.4928, 0.7685], ["O", 0.8294, 0.1144, 0.3531], ["O", 0.8551, 0.0302, 0.5594], ["Al", 0.0043, 0.0039, 0.524], ["Si", 0.794, 0.5496, 0.0954], ["O", 0.8165, 0.4644, 0.9881], ["O", 0.5621, 0.9115, 0.8006], ["O", 0.0272, 0.5106, 0.6078], ["Si", 0.8985, 0.955, 0.8922], ["O", 0.2308, 0.8224, 0.5342], ["O", 0.6689, 0.2643, 0.0631], ["Si", 0.6118, 0.807, 0.8842], ["Si", 0.551, 0.5173, 0.1653], ["O", 0.6447, 0.8804, 0.9874], ["O", 0.9985, 0.5308, 0.3854], ["O", 0.7549, 0.8817, 0.1731], ["O", 0.1927, 0.605, 0.477], ["O", 0.0445, 0.94, 0.6464], ["N", 0.8807, 0.8495, 0.9859]]}, "structure_after_r2scan": {"lattice_angstrom": [[12.261, 0.239, -0.344], [0.239, 12.055, 0.008], [-0.344, 0.008, 11.846]], "sites_fractional": [["O", 0.4215, 0.7635, 0.3011], ["O", 0.3981, 0.0725, 0.8535], ["O", 0.7696, 0.5378, 0.7405], ["N", 0.2449, 0.9442, 0.7384], ["O", 0.4023, 0.7623, 0.0731], ["Si", 0.711, 0.6555, 0.7113], ["Al", 0.9903, 0.2292, 0.5983], ["O", 0.8571, 0.3283, 0.2919], ["O", 0.6335, 0.0794, 0.4534], ["O", 0.2916, 0.1617, 0.6667], ["O", 0.1725, 0.1044, 0.8248], ["O", 0.5527, 0.1872, 0.2706], ["Si", 0.4585, 0.6688, 0.6232], ["O", 0.9047, 0.2857, 0.0925], ["Al", 0.7894, 0.3184, 0.009], ["O", 0.2183, 0.7262, 0.7276], ["Al", 0.2698, 0.5992, 0.7811], ["O", 0.5129, 0.3892, 0.1814], ["O", 0.8882, 0.2717, 0.5025], ["Si", 0.5194, 0.0531, 0.8074], ["Al", 0.1272, 0.1752, 0.3821], ["Si", 0.9454, 0.0629, 0.2831], ["Si", 0.6424, 0.9254, 0.1197], ["Si", 0.5912, 0.1674, 0.0309], ["Si", 0.4243, 0.8348, 0.1866], ["N", 0.4145, 0.806, 0.6553], ["O", 0.8199, 0.0614, 0.9239], ["N", 0.0228, 0.1763, 0.2709], ["Si", 0.9612, 0.2967, 0.2138], ["O", 0.4902, 0.0361, 0.6692], ["O", 0.4692, 0.2066, 0.07], ["O", 0.608, 0.8683, 0.5802], ["O", 0.5013, 0.5686, 0.0574], ["Si", 0.8815, 0.8753, 0.1305], ["O", 0.3657, 0.5784, 0.6643], ["Si", 0.8136, 0.2563, 0.3913], ["O", 0.5295, 0.5758, 0.2833], ["N", 0.9455, 0.1551, 0.718], ["N", 0.0368, 0.9821, 0.8855], ["O", 0.5787, 0.6467, 0.6819], ["Si", 0.6913, 0.7921, 0.5035], ["Si", 0.5131, 0.9012, 0.659], ["Si", 0.0809, 0.4321, 0.7089], ["Si", 0.012, 0.5246, 0.2488], ["O", 0.332, 0.9339, 0.1835], ["Si", 0.4687, 0.2668, 0.1939], ["O", 0.5113, 0.7188, 0.8955], ["O", 0.3344, 0.6134, 0.9121], ["O", 0.9159, 0.6334, 0.8889], ["O", 0.7302, 0.106, 0.7167], ["Si", 0.29, 0.0728, 0.7685], ["O", 0.8618, 0.9387, 0.7574], ["Si", 0.0892, 0.7523, 0.2039], ["Si", 0.2738, 0.8257, 0.6675], ["Si", 0.7384, 0.1523, 0.8483], ["O", 0.3592, 0.2812, 0.2656], ["N", 0.1482, 0.8237, 0.1094], ["O", 0.7562, 0.7111, 0.5973], ["O", 0.3405, 0.4231, 0.4456], ["N", 0.111, 0.3136, 0.6397], ["Si", 0.585, 0.1961, 0.4044], ["Al", 0.8684, 0.5031, 0.8461], ["O", 0.0492, 0.3955, 0.228], ["Si", 0.4322, 0.6637, 0.9856], ["O", 0.6188, 0.7235, 0.4129], ["O", 0.6879, 0.5064, 0.1552], ["O", 0.8929, 0.5436, 0.1865], ["N", 0.2473, 0.2321, 0.4475], ["O", 0.6872, 0.28, 0.4137], ["O", 0.9966, 0.9789, 0.3804], ["Si", 0.5028, 0.6744, 0.3705], ["O", 0.9763, 0.4053, 0.7946], ["N", 0.4383, 0.6374, 0.4852], ["O", 0.7628, 0.8743, 0.4369], ["Si", 0.3575, 0.2974, 0.4039], ["Si", 0.1039, 0.0945, 0.9524], ["O", 0.0373, 0.21, 0.9418], ["O", 0.7743, 0.6741, 0.0452], ["Al", 0.7597, 0.016, 0.4413], ["O", 0.634, 0.0567, 0.1007], ["O", 0.9563, 0.7839, 0.2022], ["N", 0.0896, 0.1323, 0.5245], ["O", 0.4757, 0.2473, 0.4598], ["O", 0.1464, 0.7783, 0.3316], ["Si", 0.8306, 0.7254, 0.9337], ["Al", 0.9428, 0.2542, 0.8353], ["O", 0.0933, 0.6143, 0.2036], ["Si", 0.108, 0.9787, 0.7665], ["Al", 0.3294, 0.5457, 0.511], ["Si", 0.1958, 0.2164, 0.5795], ["Si", 0.0495, 0.5861, 0.5023], ["O", 0.5447, 0.8858, 0.192], ["O", 0.9235, 0.0004, 0.1642], ["N", 0.6031, 0.133, 0.8859], ["Si", 0.2133, 0.9373, 0.1127], ["Si", 0.1507, 0.7484, 0.461], ["O", 0.03, 0.7209, 0.5048], ["N", 0.1865, 0.0602, 0.0604], ["Si", 0.8526, 0.0587, 0.6885], ["N", 0.7217, 0.7421, 0.8306], ["N", 0.7982, 0.2741, 0.8649], ["O", 0.1802, 0.4923, 0.771], ["O", 0.8265, 0.1144, 0.344], ["O", 0.8635, 0.0323, 0.5527], ["Al", 0.0102, 0.0058, 0.5253], ["Si", 0.7919, 0.5502, 0.0953], ["O", 0.8112, 0.4669, 0.985], ["O", 0.5598, 0.9089, 0.8007], ["O", 0.0239, 0.521, 0.613], ["Si", 0.9002, 0.9554, 0.891], ["O", 0.2229, 0.8317, 0.5344], ["O", 0.672, 0.2654, 0.0566], ["Si", 0.609, 0.8007, 0.8855], ["Si", 0.5571, 0.5106, 0.1696], ["O", 0.6319, 0.8691, 0.9969], ["O", 0.0036, 0.5339, 0.3865], ["O", 0.7586, 0.8824, 0.1771], ["O", 0.1901, 0.6085, 0.4874], ["O", 0.0477, 0.9396, 0.6513], ["N", 0.8776, 0.8505, 0.9842]]}, "run_times": ["r²SCAN and HSE06 on the channel's crystal in our DFT code (8 atoms): 8 s on 16 vCPUs (Intel Xeon).", "melt, quench and vibrations of the glass with PET-MAD, 6 runs (120 atoms): 2,501 to 3,074 s each on 4 vCPUs (AMD EPYC).", "r²SCAN relaxation of the glass in our DFT code, 6 runs (120 atoms): 108 to 483 s each on 16 vCPUs (AMD EPYC, Intel Xeon).", "levels of the glass in our DFT code, once with HSE06 and twice with dielectric-dependent PBE0, 6 runs (120 atoms): 172 to 740 s each on 16 vCPUs (AMD EPYC, Intel Xeon).", "melt and quench of the insulator on the channel with PET-MAD, 10 runs (288 atoms): 874 to 2,252 s each on 16 vCPUs (AMD EPYC, Intel Xeon).", "r²SCAN relaxation of the stack in our DFT code, 10 runs (384 atoms): 168 to 975 s each on 16 vCPUs (AMD EPYC, Intel Xeon)."]}